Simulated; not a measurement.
{"formula": "LiBa4Ta3O12", "space_group": "P6_3mc", "property": "relaxed structure and ground state", "method": {"name": "r²SCAN+D4", "program": "dft", "in_general": "The crystal is relaxed with density functional theory in a plane-wave PAW code, using r²SCAN+D4, with spin. That is r²SCAN, a meta-GGA functional, with the D4 correction for dispersion forces. DFT starts from a learned potential's guess (PET-MAD or PET-OMat) where that lies near the starting structure, and from the starting structure too where the guess goes far. A few collinear magnetic orders are tried wherever a moment survives, and the relaxation keeps the starting symmetry unless such an order lowers it. All this is at 0 K, for perfectly ordered crystals, without zero-point energy, spin–orbit coupling or a Hubbard U. D4 adds an attraction between pairs of atoms, whose strength goes by their elements, their numbers of neighbours and their estimated charges, and a term for triples. For many elements the pairs' strength can change abruptly with the number of neighbours, which put steps of up to 40 meV per atom in the energies of their measured crystals as we scaled the cells. Such steps turned up with Be, Na, Mg, K, Ca, Cr, Mn, Fe, Co, Ni, Rb, Sr, Tc, Ru, Pd, In, Sn, Cs, Ba, Eu, Re, Os, Tl and Pb, though seldom with some of them. Smaller ones, of up to about 7 meV per atom, also turned up with some of the other elements, most often Mo and W."}, "notes": ["The dispersion term of r²SCAN+D4 can change abruptly with an atom's number of neighbours. As we scaled measured crystals' cells, this put steps of up to 10 meV per atom in the energies of some with Ba. We didn't check this crystal or its elements' references for such a step. One could make its cell and energy wrong."], "values": {"volume_Å3_per_atom": 13.85, "density_g_per_cm3": 7.74, "formation_energy_eV_per_atom": -3.297, "band_gap_eV": 3.72, "least_direct_gap_eV": 3.72, "magnetic_order": "none"}, "structure": {"cell": {"a": 5.787, "c": 19.102}, "sites": [["Li", "2a", 0, 0, 0.0238], ["Ba", "2a", 0, 0, 0.1861], ["Ba", "2b", "1/3", "2/3", 0.0444], ["Ba", "2b", "1/3", "2/3", 0.4419], ["Ba", "2b", "1/3", "2/3", 0.82], ["Ta", "2a", 0, 0, 0.3798], ["Ta", "2b", "1/3", "2/3", 0.25], ["Ta", "2b", "1/3", "2/3", 0.6233], ["O", "6c", 0.1692, 0.8308, 0.3105], ["O", "6c", 0.1733, 0.8267, 0.5713], ["O", "6c", 0.1593, 0.8407, 0.9318], ["O", "6c", 0.4989, 0.5011, 0.1926]], "relaxed_in": "r²SCAN+D4", "starting_structure": "a measured one from the Crystallography Open Database", "before_relaxation": {"space_group": "P6_3mc", "cell": {"a": 5.802, "c": 19.085}, "sites": [["Li", "2a", 0, 0, 0], ["Ba", "2a", 0, 0, 0.1875], ["Ba", "2b", "1/3", "2/3", 0.0625], ["Ba", "2b", "1/3", "2/3", 0.4375], ["Ba", "2b", "1/3", "2/3", 0.8125], ["Ta", "2a", 0, 0, 0.375], ["Ta", "2b", "1/3", "2/3", 0.25], ["Ta", "2b", "1/3", "2/3", 0.625], ["O", "6c", 0.1667, 0.8333, 0.3125], ["O", "6c", 0.1667, 0.8333, 0.5625], ["O", "6c", 0.1667, 0.8333, 0.9375], ["O", "6c", 0.5, 0.5, 0.1875]]}}, "measured": ["The calculation began from the structure of COD 1528754 (Negas et al., Journal of Solid State Chemistry, 1973)."], "notes_on_the_results": {"notes": ["Relaxed LiBa₄Ta₃O₁₂: space group P6_3mc, 40 atoms in the primitive cell, 13.85 Å³ per atom, 7.74 g/cm³", "Neighbours: Li has 6 O (3 at 1.96 and 3 at 2.37 Å) [LiO₆ octahedron, uneven bonds, angles 71 to 100°]. Ba1 and Ba4 have 12 O at 2.76 to 2.96 Å [BaO₁₂ cuboctahedron]. Ba2 has 12 O (3 at 2.77, 6 at 2.94 and 3 at 3.28 Å) [BaO₁₂ cuboctahedron]. Ba3 has 12 O (6 at 2.90, 3 at 2.95 and 3 at 3.00 Å) [BaO₁₂ anticuboctahedron]. Ta1 and Ta3 have 6 O (3 at 1.88 to 1.89 and 3 at 2.14 to 2.15 Å) [TaO₆ octahedron, uneven bonds, angles 86 to 95°]. Ta2 has 6 O (3 at 1.99 and 3 at 2.01 Å) [TaO₆ octahedron]. O1 and O4 have 2 Ta at 1.99 to 2.15 Å (175 to 177° apart) and 4 Ba at 2.90 to 3.28 Å. O2 has 1 Ta at 1.89 Å, 1 Li at 1.96 Å and 4 Ba (1 at 2.80, 2 at 2.94 and 1 at 2.95 Å). O3 has 1 Ta at 1.88 Å, 1 Li at 2.37 Å and 4 Ba (1 at 2.76, 1 at 2.77 and 2 at 2.90 Å). The shortest Li–Ta distance is 2.75 Å, Li–Ba 3.10 Å, Ba–Ta 3.46 Å and Ba–Ba 3.87 Å.", "DFT ends in this structure both from the starting structure and from a learned potential's guess.", "Formation energy: −3.297 eV per atom, from bcc Li (space group Im-3m), bcc Ba (space group Im-3m), bcc Ta (space group Im-3m) and O₂ molecules.", "Magnetism: no moments survive from a start with parallel spins.", "Band gap (r²SCAN+D4): 3.72 eV, direct, at Γ."]}, "run_times": {"this_calculation": ["The learned potential PET-MAD, first guess at the structure, which DFT may not use (40 atoms): 11 s on 4 vCPUs (Intel Xeon).", "r²SCAN+D4 single point, 3 runs (40 atoms): from 14 s to 24 s (both of those: 32 k-points, spin-polarised) on 16 vCPUs, summing to 60 s.", "r²SCAN+D4 relaxation, 2 runs (40 atoms): 13 s (16 k-points, 7 steps) and 49 s (32 k-points, 8 steps) on 16 vCPUs.", "r²SCAN+D4 single point with band energies (40 atoms, 32 k-points, bands at 40 k-points): 32 s on 16 vCPUs (AMD EPYC).", "r²SCAN+D4 single point with band energies (40 atoms, 32 k-points, bands at 4 k-points): 27 s on 4 vCPUs (AMD EPYC).", "Together these used 44 vCPU-minutes."]}}